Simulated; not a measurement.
{"formula": "RbTb2Ag3Te5", "space_group": "Cmcm", "property": "Bader charges", "method": {"name": "r²SCAN+rVV10, with Bader's analysis of the density", "program": "our DFT code", "known_error": "In our tests on ten compounds of lanthanides with 4f in the core, our DFT code's charge on the lanthanide was 0.03 to 0.08 e higher than VASP's, and no other element's differed by more."}, "notes": ["Sites are numbered by element in the order of the structure's list, and are given only where an element's atoms differ by 0.05 e or more.", "A Bader charge is not an oxidation state: in a salt it's usually smaller, and in an alloy it also counts how the atoms share the space.", "Our own script averages the atoms' charges, and gives any maximum of the density on a bond between two like atoms of a non-metal or metalloid to those atoms.", "The values leave out spin–orbit coupling.", "The remaining notes are on the crystal's structure and ground state.", "Tb is calculated as trivalent, with its 4f electrons held in the core, so their moment and levels are left out. Its PAW file is pslibrary's, regenerated with an added f projector that was set by agreement with VASP.", "r²SCAN+rVV10 puts Cu's and Ag's filled d levels too high, so such a compound's gap is typically 0.6 to 1.1 eV too narrow, and can close.", "With spin–orbit coupling a gap in r²SCAN+rVV10 is usually too narrow, so it needn't be nearer the real one than the gap without.", "The ground state's values with spin–orbit coupling are our DFT code's without it, plus the changes that VASP finds in r²SCAN, since our DFT code can't add it with our PAW files that hold 4f electrons in the core."], "caution": "The crystal's structure or ground state is in some doubt; see the notes after the results.", "values": {"mean_charges_e": {"Rb": 0.8, "Ag": 0.1, "Tb": 1.77, "Te": -0.93}, "charges_of_unlike_sites_e": {"Ag1": 0.05, "Ag2": 0.13, "Te1": -0.88, "Te2": -0.98, "Te3": -0.89}, "mean_basin_volumes_Å3": {"Rb": 28.3, "Ag": 22.6, "Tb": 18.2, "Te": 39.8}}, "structure": {"cell": {"a": 4.531, "b": 15.961, "c": 18.348}, "sites": [["Rb", "4c", 0, 0.0566, 0.25], ["Ag", "4c", 0, 0.3351, 0.25], ["Ag", "8f", 0, 0.4154, 0.5286], ["Tb", "8f", 0, 0.1909, 0.5948], ["Te", "4c", 0, 0.7365, 0.25], ["Te", "8f", 0, 0.1746, 0.0728], ["Te", "8f", 0, 0.4397, 0.1234]], "relaxed_in": "r²SCAN+rVV10", "starting_structure": "a measured one from the Crystallography Open Database"}, "ground_state": {"method": "r²SCAN+rVV10", "program": "our DFT code", "energy_above_hull_meV_per_atom": 0, "magnetic_order_without_4f_moments": "none"}, "notes_on_the_results": {"notes": ["The remaining notes are on the crystal's structure and ground state.", "The ground state's band edges weren't searched for again with spin–orbit coupling, so its gap with that may be too wide."]}, "run_times": {"this_property": ["Our DFT code, r²SCAN+rVV10 single point with Bader charges (22 atoms, 54 k-points): 35 s on 16 vCPUs (AMD EPYC)."]}}